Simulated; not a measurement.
{"title": "Te in place of Si, by its depth in Si(001)-2×1, with its top two layers of Ge", "sort": "surface segregation", "process": "epitaxy on Si from the vapour, or its doping, pretreatment or contamination", "equation": "Te (deep) + Si (shallow) → Te (shallow) + Si (deep)", "surface": "Si(001)-2×1, with its top two layers of Ge: rows of dimers, eight to a cell. It is clean.", "series": [{"series": "surface segregation, as the dopant changes (crystal: Si; face: (001)-2×1; cover: none; top layers: with its top two layers of Ge; where the dopant replaces only Si, whose outermost layer is the buried third one)", "what_changes": "the dopant", "here": "Te"}, {"series": "surface segregation, as the top layers change (dopant: Te; crystal: Si; face: (001)-2×1; cover: none)", "what_changes": "the top layers", "here": "with its top two layers of Ge, where the dopant replaces only Si, whose outermost layer is the buried third one"}], "method": {"slab": "The slab has 14 atomic layers, and was built at the bulk's r²SCAN+rVV10 lattice constants. Its lowest two layers are held, as is the underside's ending of H. The top's reconstruction and cover were chosen, and weren't tested against others. The dopant was relaxed from the lattice's sites, and from those with four neighbours in the lattice also with one bond stretched. No other form, such as an interstitial, was searched for. For this record DFT relaxed all but the 64 held atoms of the slab's 256 (Ge₃₂Si₁₉₁H₃₂Te), in a periodic cell of 15.37 by 15.37 Å at 90° (2.36 nm²) that is 32.5 Å high.", "dft": "Plane-wave PAW DFT in our DFT code, with a cutoff of 510 eV (around which the plane waves fade out), the single k-point (0.25, 0.25), Gaussian smearing of 0.02 eV and a dipole correction. Structures were converged on r²SCAN+rVV10's own forces, to 0.03 eV/Å unless a doubt says otherwise, by our optimiser, in which a learned potential only chooses the next point. Each energy is then a single point with a search for lower electronic states, magnetic ones included. The values in HSE06-D3(BJ), rev-vdW-DF2 and RPBE are such single points on r²SCAN+rVV10's structures, and not those methods' own minima or saddles. RPBE has no dispersion term, so can put a state that dispersion binds, as it does a large adsorbed molecule, far too high.", "search": "Each slab was relaxed by DFT from the built lattice, with no search for rebuilt forms, so a lower form may exist."}, "known_errors": ["This sort of step missed our check against measurements. Against 6 measured segregation enthalpies on Si(001) and Ge(001), r²SCAN+rVV10 was off by 0.29 eV on average (53% of their mean size), and too low in 4. On the same structures the error was 0.30 eV (53%) in HSE06-D3(BJ), 0.26 eV (47%) in rev-vdW-DF2, 0.28 eV (51%) in RPBE. Of 9 differences over 0.3 eV between those cases, r²SCAN+rVV10 had the right sign in 8, and was off by 0.39 eV (72%) on average. The references are all one laboratory's, from growth that may not have reached equilibrium, and no compound was checked.", "On our structures, mostly of non-metals, VASP's single points repeated 133 of r²SCAN+rVV10's barriers to 0.008 eV on average (1% of their mean size), and 159 reaction energies to 0.012 eV (1%). A finer k-mesh moved such values by under 0.01 eV on average (under 1%), and by 0.17 eV at most.", "Segregation energies can depend more on the k-mesh than that average, where the dopant gives a carrier. A dopant can also give its carrier to the surface's own states, and its energy then needn't have levelled off by the deep reference's layer.", "Energies are electronic ones, extrapolated to no smearing, with no zero-point, thermal or entropy terms and no spin–orbit coupling. They hold for this slab and coverage, and the slab's size wasn't varied for this case."], "doubts": ["Some of these results are doubtful; see the notes after them."], "values": [{"quantity": "segregation energy to the third atomic layer (between the dimer rows)", "definition": "The neutral slab's energy with the Te atom there, less that with it in the ninth atomic layer, so it's negative where the shallower site is favoured. There is one Te atom to 236 Å² of the face, so neither state is the dilute bulk's.", "eV": {"r²SCAN+rVV10": -0.96, "HSE06-D3(BJ)": -1.01, "rev-vdW-DF2": -0.84, "RPBE": -0.95}, "agreement": "The slab's 3 methods with dispersion agree on the sign, and span 0.17 eV, or 18% of r²SCAN+rVV10's value. RPBE, without dispersion, has the same sign as r²SCAN+rVV10."}, {"quantity": "segregation energy to the third atomic layer (under a dimer row)", "definition": "As for the value before, at this site.", "eV": {"r²SCAN+rVV10": -1.26, "HSE06-D3(BJ)": -1.34, "rev-vdW-DF2": -1.29, "RPBE": -1.35}, "agreement": "The slab's 3 methods with dispersion agree on the sign, and span 0.08 eV, or 6% of r²SCAN+rVV10's value. RPBE, without dispersion, has the same sign as r²SCAN+rVV10."}, {"quantity": "segregation energy to the fourth atomic layer (between the dimer rows)", "definition": "As for the value before, at this site.", "eV": {"r²SCAN+rVV10": -0.7, "HSE06-D3(BJ)": -0.74, "rev-vdW-DF2": -0.52, "RPBE": -0.6}, "agreement": "The slab's 3 methods with dispersion agree on the sign, and span 0.22 eV, or 31% of r²SCAN+rVV10's value. RPBE, without dispersion, has the same sign as r²SCAN+rVV10."}, {"quantity": "segregation energy to the fourth atomic layer (under a dimer row)", "definition": "As for the value before, at this site.", "eV": {"r²SCAN+rVV10": -1.08, "HSE06-D3(BJ)": -1.08, "rev-vdW-DF2": -0.95, "RPBE": -0.93}, "agreement": "The slab's 3 methods with dispersion agree on the sign, and span 0.13 eV, or 12% of r²SCAN+rVV10's value. RPBE, without dispersion, has the same sign as r²SCAN+rVV10."}, {"quantity": "segregation energy to the sixth atomic layer", "definition": "As for the value before, at this site.", "eV": {"r²SCAN+rVV10": -0.18, "HSE06-D3(BJ)": -0.19, "rev-vdW-DF2": -0.17, "RPBE": -0.16}, "agreement": "The slab's 3 methods with dispersion agree on the sign, and span 0.02 eV, or 11% of r²SCAN+rVV10's value. RPBE, without dispersion, has the same sign as r²SCAN+rVV10."}], "notes": ["HSE06-D3(BJ)'s values are less sure, since the program warned of the state “Te in the sixth atomic layer” and the state “Te in the ninth atomic layer” (gap may close)."], "states": {"about": "All of these are r²SCAN+rVV10's, unless a key names another method. An atom's number is its place in the cell, and a bonded neighbour is any atom within about 1.3 times the sum of the covalent radii, which at a saddle can be a mere contact. Bader's charges are left out where their basins were doubtful, and on a slab with covalent bonds between like atoms, where their signs can mislead. Löwdin's are on another scale, and are too positive by the electrons that their orbitals miss, as their mean shows. Atoms' moments are Hirshfeld's. A slab's gap and edges are those of the whole thin slab at its k-points, surface states and underside included, so they aren't the material's own. Those points omit Γ, so they can overstate even the slab's gap, and serve only to compare states. The dipole is the whole cell's, and is positive where its positive end is on top.", "each": [{"state": "Te in the third atomic layer (between the dimer rows)", "formula": "Ge₃₂Si₁₉₁H₃₂Te", "forms_relaxed_by_dft": 3, "bonded_neighbours_Å": {"Te38": "Si58 2.63, Si54 2.63, Ge23 2.76, Ge22 2.76"}, "loewdin_charges_e": {"Te38": 0.38, "mean of all atoms": 0.04}, "moments_muB": {"cell": 0.0, "Ge8": -0.5, "Ge9": 0.49}, "gap_eV": {"r²SCAN+rVV10": 0.56, "HSE06-D3(BJ)": 0.85}, "band_edges_from_the_vacuum_eV": {"r²SCAN+rVV10": {"highest_filled": -4.9, "lowest_empty": -4.34}, "HSE06-D3(BJ)": {"highest_filled": -4.95, "lowest_empty": -4.1}}, "dipole_e_Å": -0.27, "positions_Å": "Ge22 3.44 6.02 23.59; Ge23 8.09 5.51 23.58; Te38 5.77 5.77 22.13; Si54 5.77 3.68 20.53; Si58 5.76 7.85 20.53"}, {"state": "Te in the third atomic layer (under a dimer row)", "formula": "Ge₃₂Si₁₉₁H₃₂Te", "forms_relaxed_by_dft": 3, "bonded_neighbours_Å": {"Te39": "Si59 2.58, Si55 2.59, Ge24 2.73, Ge23 2.75, Ge11 3.15"}, "loewdin_charges_e": {"Te39": 0.41, "mean of all atoms": 0.04}, "gap_eV": {"r²SCAN+rVV10": 0.63, "HSE06-D3(BJ)": 0.97}, "band_edges_from_the_vacuum_eV": {"r²SCAN+rVV10": {"highest_filled": -5.08, "lowest_empty": -4.44}, "HSE06-D3(BJ)": {"highest_filled": -5.17, "lowest_empty": -4.21}}, "dipole_e_Å": -0.31, "positions_Å": "Ge11 8.70 7.64 24.21; Ge23 7.60 5.50 23.65; Ge24 11.62 5.68 23.72; Te39 9.64 5.78 21.84; Si55 9.58 3.67 20.35; Si59 9.61 7.86 20.32"}, {"state": "Te in the fourth atomic layer (between the dimer rows)", "formula": "Ge₃₂Si₁₉₁H₃₂Te", "forms_relaxed_by_dft": 3, "bonded_neighbours_Å": {"Te58": "Si75 2.63, Si74 2.64, Si42 2.68, Si38 2.68"}, "loewdin_charges_e": {"Te58": 0.41, "mean of all atoms": 0.04}, "moments_muB": {"cell": 0.0, "Ge11": 0.54, "Ge9": -0.52}, "gap_eV": {"r²SCAN+rVV10": 0.46, "HSE06-D3(BJ)": 0.75}, "band_edges_from_the_vacuum_eV": {"r²SCAN+rVV10": {"highest_filled": -4.91, "lowest_empty": -4.44}, "HSE06-D3(BJ)": {"highest_filled": -4.97, "lowest_empty": -4.22}}, "dipole_e_Å": -0.49, "positions_Å": "Si38 5.75 5.52 22.26; Si42 5.75 9.86 22.26; Te58 5.78 7.69 20.69; Si74 3.69 7.69 19.07; Si75 7.85 7.69 19.07"}, {"state": "Te in the fourth atomic layer (under a dimer row)", "formula": "Ge₃₂Si₁₉₁H₃₂Te", "forms_relaxed_by_dft": 3, "bonded_neighbours_Å": {"Te59": "Si76 2.58, Si75 2.59, Si43 2.59"}, "loewdin_charges_e": {"Te59": 0.31, "mean of all atoms": 0.04}, "gap_eV": {"r²SCAN+rVV10": 0.34, "HSE06-D3(BJ)": 0.51}, "band_edges_from_the_vacuum_eV": {"r²SCAN+rVV10": {"highest_filled": -4.66, "lowest_empty": -4.32}, "HSE06-D3(BJ)": {"highest_filled": -4.6, "lowest_empty": -4.09}}, "dipole_e_Å": -0.28, "positions_Å": "Si43 9.64 9.72 21.91; Te59 9.63 7.47 20.63; Si75 7.54 7.71 19.14; Si76 11.69 7.71 19.10"}, {"state": "Te in the sixth atomic layer", "formula": "Ge₃₂Si₁₉₁H₃₂Te", "forms_relaxed_by_dft": 3, "bonded_neighbours_Å": {"Te87": "Si102 2.61, Si71 2.63, Si103 2.65, Si75 2.67"}, "loewdin_charges_e": {"Te87": 0.39, "mean of all atoms": 0.04}, "moments_muB": {"cell": 0.0}, "gap_eV": {"r²SCAN+rVV10": 0.1, "HSE06-D3(BJ)": 0.17}, "band_edges_from_the_vacuum_eV": {"r²SCAN+rVV10": {"highest_filled": -4.46, "lowest_empty": -4.36}, "HSE06-D3(BJ)": {"highest_filled": -4.3, "lowest_empty": -4.13}}, "dipole_e_Å": -0.48, "positions_Å": "Si71 7.65 3.63 19.38; Si75 7.62 7.95 19.43; Te87 7.66 5.78 17.87; Si102 5.55 5.76 16.33; Si103 9.83 5.75 16.34"}, {"state": "Te in the ninth atomic layer", "formula": "Ge₃₂Si₁₉₁H₃₂Te", "forms_relaxed_by_dft": 3, "bonded_neighbours_Å": {"Te139": "Si151 2.64, Si122 2.65, Si155 2.65, Si123 2.68"}, "loewdin_charges_e": {"Te139": 0.35, "mean of all atoms": 0.04}, "moments_muB": {"cell": 0.0}, "gap_eV": {"r²SCAN+rVV10": 0.13, "HSE06-D3(BJ)": 0.18}, "band_edges_from_the_vacuum_eV": {"r²SCAN+rVV10": {"highest_filled": -4.45, "lowest_empty": -4.32}, "HSE06-D3(BJ)": {"highest_filled": -4.27, "lowest_empty": -4.09}}, "dipole_e_Å": -0.59, "positions_Å": "Si122 5.54 7.69 15.29; Si123 9.88 7.68 15.36; Te139 7.71 7.69 13.79; Si151 7.69 5.53 12.26; Si155 7.68 9.85 12.25"}]}, "notes_on_the_results": {"doubts": ["As DFT relaxed the state “Te in the third atomic layer (under a dimer row)”, Ge8–Te39 parted.", "As DFT relaxed the state “Te in the fourth atomic layer (under a dimer row)”, Ge8–Si39 formed.", "The slab is bonded otherwise in the state “Te in the fourth atomic layer (under a dimer row)” than in “Te in the ninth atomic layer” (Ge7–Si39 and Ge8–Si39 formed), so the energy between them includes that rebuilding.", "In the state “Te in the fourth atomic layer (under a dimer row)”, Si39–Te59 has opened to 3.29 Å, so the dopant doesn't have all of that site's bonds.", "In the deep reference the dopant's electrons are spread out, while with the dopant in a shallower site they're trapped on one or two other atoms. That value includes this trapping, which a hybrid tends to favour.", "The program warned of the electronic state or energy of the state “Te in the fourth atomic layer (between the dimer rows)” (changed order)."]}, "run_times": ["r²SCAN+rVV10 relaxation in our DFT code, with the learned potential PET-MAD choosing the steps, 27 runs (256 atoms): 162 to 2,958 s each on 16 vCPUs (AMD EPYC, Intel Xeon).", "r²SCAN+rVV10 single point in our DFT code, with a search for lower electronic states, 27 runs (256 atoms): 303 to 3,469 s each on 16 vCPUs (AMD EPYC, AMD EPYC 9755, Intel Xeon, Intel Xeon 6975P-C).", "rev-vdW-DF2 single point in our DFT code, with a search for lower electronic states, 6 runs (256 atoms): 236 to 867 s each on 16 vCPUs (AMD EPYC, Intel Xeon).", "RPBE single point in our DFT code, with a search for lower electronic states, 6 runs (256 atoms): 333 to 1,126 s each on 16 vCPUs (AMD EPYC, Intel Xeon).", "HSE06-D3(BJ) single point in our DFT code, with a search for lower electronic states, 6 runs (256 atoms): 41 to 70 s each on one H100."]}